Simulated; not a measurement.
{"formula": "YCuSi", "space_group": "P4/nmm", "property": "relaxed structure and formation energy", "method": {"name": "r²SCAN", "program": "dft", "known_error": "On alloys and other crystals with few anions or none in our tests, it missed measured formation enthalpies by 0.05 eV per atom and volumes by 1.5% on average. Its competing phases and elements may have used any of our builds. Put on one zero, their energies agreed within 0.13 meV per atom in nine of ten, but about one magnetic run in fifty ended in another state."}, "notes": ["A learned potential took the relaxation's first steps, and DFT finished it. No distortion of lower symmetry was looked for, except any that an order of spins or orbitals brings, so the crystal may be unstable against one.", "The hull is built from a list of measured and predicted phases of these elements, in the same method. Most of those were relaxed by a learned potential and then loosely by DFT, which in a few left the potential's cell as it was.", "In our tests the cohesive energies of 22 transition metals missed by 0.4 eV per atom on average, and a compound carries its elements' errors in proportion.", "The states at the Fermi level are averaged over about 0.1 eV.", "The formation energy is relative to hcp Y (ferromagnetic in r²SCAN, unlike the real metal; the moments lower that metal by about 40 meV per Y atom), fcc Cu and diamond Si."], "caution": "Some of these results are doubtful; see the notes after them.", "structure": {"origin_choice": 2, "cell": {"a": 4.082, "c": 6.596}, "sites": [["Y", "2c", 0.25, 0.25, 0.3163], ["Cu", "2a", 0.75, 0.25, 0], ["Si", "2c", 0.25, 0.25, 0.7821]], "relaxed_in": "r²SCAN", "before_relaxation": {"source": "a calculated one from the Alexandria database", "space_group": "P4/nmm", "origin_choice": 2, "cell": {"a": 4.094, "c": 6.635}, "sites": [["Y", "2c", 0.25, 0.25, 0.3188], ["Cu", "2a", 0.75, 0.25, 0], ["Si", "2c", 0.25, 0.25, 0.7798]]}}, "values": {"formation_energy_eV_per_atom": -0.68, "energy_above_hull_meV_per_atom": 56, "cohesive_energy_eV_per_atom": 4.91, "band_gap_eV": 0.0, "states_at_fermi_level_per_eV_per_atom": 0.33, "unenhanced_sommerfeld_coefficient_mJ_per_K2_per_mol_of_atoms": 0.77, "density_g_per_cm3": 5.45, "volume_Å3_per_atom": 18.32, "magnetic_order": "none", "dimensions_of_bonding": 3, "is_polar": false, "nearest_neighbours_Å": {"Cu–Si": 2.5, "Y–Cu": 2.92}, "neighbours": {"Y": "4 Cu at 2.92 Å, 5 Si (4 at 2.96 and 1 at 3.07 Å) and 4 Y at 3.77 Å [1 more Si at 3.52 Å]", "Cu": "4 Si at 2.50 Å, 4 Cu at 2.89 Å and 4 Y at 2.92 Å", "Si": "4 Cu at 2.50 Å and 5 Y (4 at 2.96 and 1 at 3.07 Å) [1 more Y at 3.52 Å]"}, "lowest_mixture_of_other_formulas": [{"formula": "Y3Cu2Si4", "space_group": "C2/m", "share_of_atoms": 0.5, "formation_energy_eV_per_atom": -0.794, "structure_is_from": "Alexandria"}, {"formula": "Y3Cu4Si2", "space_group": "C2/m", "share_of_atoms": 0.5, "formation_energy_eV_per_atom": -0.546, "structure_is_from": "Alexandria"}], "energy_above_that_mixture_meV_per_atom": -10}, "measured": ["Measured on YCuSi (P63/mmc): volume 18.49 Å³/atom (diffraction)."], "notes_on_the_results": {"notes": ["The crystal lies 56 meV per atom above another structure of this formula, a measured one (COD 1542223) in space group P6_3/mmc. That structure has a formation energy of −0.736 eV per atom and 18.6 Å³ per atom, and is listed with 6 atoms in its primitive cell. On its own mesh of k-points, that structure's gap is zero in r²SCAN.", "No lower state came from starting with parallel or opposed spins."]}, "run_times": {"relaxation_and_ground_state": ["The learned potential PET-MAD, first guess at the structure, which DFT may not use (6 atoms): 9 s on 4 vCPUs (AMD EPYC).", "r²SCAN single point, 11 runs: from 6 s (6 atoms, 294 k-points, light settings) to 29 s (12 atoms, 144 k-points, spin-polarised, light settings) on 4 vCPUs (Intel Xeon), summing to 2.5 min.", "r²SCAN single point (12 atoms, 144 k-points, spin-polarised, light settings): 11 s on 16 vCPUs (Intel Xeon).", "r²SCAN relaxation (6 atoms, 384 k-points, 5 steps): 14 s on 4 vCPUs (Intel Xeon).", "r²SCAN single point with band energies (6 atoms, 384 k-points, bands at 193 k-points): 14 s on 4 vCPUs (Intel Xeon).", "Together these used 16 vCPU-minutes."]}}